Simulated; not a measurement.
{"formula": "Tl2IrBr2F4", "space_group": "C2/m", "property": "electric field gradients and quadrupole couplings", "method": {"name": "r²SCAN+rVV10", "program": "dft", "known_error": "These runs use the DFT code's usual PAW data, as the ground state did."}, "notes": ["The gradients are for atoms at rest. Vzz is the tensor's principal value of largest size. A coupling is the size of eQVzz/h, for the isotope's tabulated quadrupole moment Q (Stone, IAEA, INDC(NDS)-0833, 2021).", "Spin–orbit coupling is left out, which can move the gradients at and beside Tl and Ir. In our tests it moved some heavy elements' by next to nothing, and Bi's in Bi₂Se₃ by over half.", "We haven't compared a gradient at Tl with measurement, so the known error doesn't cover it.", "The gradients are those of the magnetic state, whose order, uneven filling of the orbitals or slight distortion can give a site a gradient or an asymmetry that the structure's symmetry forbids. Where it makes a site's atoms differ, the largest is given. An NQR line leaves out the hyperfine field of that order, which would split it.", "The gradient at Ir depends on how its open d shell is filled, which spin–orbit coupling, left out here, can change. In our tests on four salts of Fe with nearly degenerate d orbitals, the splittings were mostly 1.6 to 3 times too large.", "The remaining notes are on the crystal's structure and ground state.", "Without a U, the gap in r²SCAN+rVV10 of a compound with moments on an open d shell can be several times too narrow.", "The magnetic orders were compared without spin–orbit coupling, which is strong on Ir, and can change which is lowest.", "r²SCAN+rVV10 can choose the wrong magnetic order, or give one to a crystal that really has none."], "caution": "Some of these results are doubtful; see the notes after them.", "structure": {"cell": {"a": 11.644, "b": 6.371, "c": 5.015, "beta": 91.93}, "sites": [["Tl", "4i", 0.3707, 0, 0.2901], ["Ir", "2a", 0, 0, 0], ["Br", "4i", 0.1878, 0, 0.78], ["F", "8j", 0.0589, 0.2229, 0.2291]], "relaxed_in": "r²SCAN+rVV10", "starting_structure": "a calculated one from the Alexandria database"}, "values": {"sites": {"Tl": {"Vzz_1e21_V_per_m2": 8.27, "asymmetry": 0.81}, "Ir": {"Vzz_1e21_V_per_m2": -35.6, "asymmetry": 0.15, "Vzz_axis": "at 90° to its shortest bond (to F)", "isotope": "191Ir", "quadrupole_coupling_size_MHz": 703, "highest_NQR_line_MHz": 353}, "Br": {"Vzz_1e21_V_per_m2": 41.6, "asymmetry": 0.07, "isotope": "79Br", "quadrupole_coupling_size_MHz": 310, "highest_NQR_line_MHz": 155}, "F": {"Vzz_1e21_V_per_m2": 16.6, "asymmetry": 0.46}}}, "ground_state": {"method": "r²SCAN+rVV10", "program": "dft", "energy_above_hull_meV_per_atom": 44, "magnetic_order": "ferromagnetic", "kind_of_order_is_decided_in_this_method": false}, "notes_on_the_results": {"notes": ["By Löwdin's projections in the DFT code, Ir's d orbitals hold 6.97 electrons, and dxy + dx²−y² − (dxz + dyz)/2 − dz² is −0.88, with z along the axis of Vzz. These counts move charge from anions to cations, so they compare only between sites with like neighbours, and to about 0.03 electron. A positive imbalance makes Vzz more positive, but uneven p orbitals, which aren't counted, often outweigh it.", "The gradient at Ir is less sure than the known error says.", "Where the asymmetry is near 1, Vzz's sign and axis say little.", "The remaining notes are on the crystal's structure and ground state.", "The magnetic order is undecided, since the lowest states are too close to rank with confidence.", "The gap depends on the order: in r²SCAN+rVV10 and on the same k-points, another state, with opposed spins and no net moment, has a gap that is 0.10 eV wider.", "We don't give the band gap with spin–orbit coupling, which is in doubt."]}, "run_times": {"this_property": ["r²SCAN+rVV10 single point with electric field gradients (9 atoms, 256 k-points, spin-polarised): 60 s on 4 vCPUs (Intel Xeon).", "r²SCAN+rVV10 single point (9 atoms, 256 k-points, spin-polarised): 26 s on 16 vCPUs (Intel Xeon).", "Together these used 11 vCPU-minutes."]}}